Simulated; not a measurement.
{"formula": "Ag3F", "space_group": "P2_1/m", "property": "plasma frequency and Fermi velocity", "method": {"name": "r²SCAN", "program": "The DFT code and BoltzTraP2 26.3.1", "known_error": "In our tests on 28 metals, its plasma frequencies missed the measured ones by 13% in the median and were mostly too high, most of all in the magnets Fe and FeSn, at 1.7 and 2.6 times the measured."}, "notes": ["BoltzTraP2 interpolated the bands from 440 irreducible k-points. The sums over the Fermi surface are at 300 K, without spin–orbit coupling. The plasma frequency is Drude's, unscreened. All electrons are taken to have one mean free path λ, which isn't calculated. Correlations that make electrons heavier are left out."], "values": {"plasma_frequency_eV": 4.85, "rms_fermi_velocity_1e5_m_per_s": 9.03, "resistivity_times_mean_free_path_1e-16_ohm_m2": 20.2, "lowest_plasma_frequency_eV": 3.17, "highest_plasma_frequency_eV": 7.01, "resistivity_times_mean_free_path_along_best_axis_1e-16_ohm_m2": 10.3, "resistivity_times_mean_free_path_along_worst_axis_1e-16_ohm_m2": 40.1}, "structure": {"cell": {"a": 5.888, "b": 2.947, "c": 7.467, "beta": 107.11}, "sites": [["Ag", "2e", 0.0697, 0.25, 0.3492], ["Ag", "2e", 0.575, 0.25, 0.3711], ["Ag", "2e", 0.783, 0.25, 0.9287], ["F", "2e", 0.3305, 0.25, 0.8542]], "relaxed_in": "r²SCAN", "starting_structure": "a calculated one from the Alexandria database"}, "ground_state": {"method": "r²SCAN", "program": "dft", "energy_above_hull_meV_per_atom": 59, "magnetic_order": "none"}, "notes_on_the_results": {"notes": ["The plasma frequency is 7.01 eV along b, 3.38 at 19° from [10−1] and 3.17 at 5° from [101], with a root mean square of 4.85. On their own k-mesh, these sums have 0.17 states per eV and atom at the Fermi level.", "The resistivity times λ is 10.3 × 10⁻¹⁶ Ω m² along b, 37.1 at 3° from [10−1] and 40.1 at 17° from [101], with a harmonic mean of 20.2."]}, "run_times": {"this_property": ["r²SCAN single point with band energies, 3 runs (8 atoms, 336 k-points): from 10 s (bands at 171 k-points) to 14 s (bands at 320 k-points) on 16 vCPUs (AMD EPYC), summing to 38 s.", "BoltzTraP2, band interpolation and Boltzmann transport, 2 runs (8 atoms, 4 bands): 8 s (171 irreducible k-points) and 9 s (440 irreducible k-points) on 4 vCPUs (AMD EPYC).", "Together these used 11 vCPU-minutes."]}}